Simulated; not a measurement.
{"formula": "Lu2Si2O7", "space_group": "C2/m", "property": "self-trapping of a carrier as a small polaron", "of": {"carrier": "electron"}, "method": {"name": "r²SCAN supercell at one k-point, searched from several distortions in PBEsol, with the carrier's self-interaction avoided by taking its energy from an orbital of the distorted, neutral cell and its forces from a run with a twentieth of it, and corrected for the cell's size", "program": "VASP 6.6.1, with our DFT code for the permittivities, and pydefect 0.10.1 for the correction", "known_error": "In 34 cases in oxides and halides, of which only three were free holes, it agreed with measurement on whether a carrier traps itself."}, "notes": ["A starting distortion around a single atom was calculated for Lu, and for no other element.", "The remaining notes are on the crystal's structure and ground state.", "The gap in r²SCAN is typically 20 to 30% too narrow, by our tests."], "structure": {"cell": {"a": 6.758, "b": 8.831, "c": 4.727, "beta": 102.09}, "sites": [["Lu", "4g", 0, 0.3076, 0], ["Si", "4i", 0.22, 0, 0.4113], ["O", "2c", 0, 0, 0.5], ["O", "4i", 0.3846, 0, 0.7153], ["O", "8j", 0.2362, 0.1515, 0.2197]], "relaxed_in": "r²SCAN", "starting_structure": "a measured one from the Crystallography Open Database"}, "values": {"trapping_energy_eV": 0.0}, "ground_state": {"method": "r²SCAN", "program": "our DFT code", "energy_above_hull_meV_per_atom": 0, "magnetic_order": "none"}, "notes_on_the_results": {"notes": ["The supercell has 66 atoms, and its images lie 9.5 Å apart. In that cell, at one mean-value k-point, away from Γ, VASP relaxed two starting distortions with PBEsol, in which none bound the electron, and then the likeliest of them with r²SCAN. In r²SCAN, at that k-point, the undistorted cell's lowest empty orbital is 59% on Lu and 41% on O, counting only what lies within spheres about the atoms, which would miss much of it if it is s-like. The electron's level is the energy of the lowest empty orbital of the distorted, neutral cell.", "A localised electron is only metastable, and costs 0.21 eV more than a free one at the conduction-band bottom. So the trapping energy is given as 0. Its level lies 1.13 eV below that edge, and the distortion costs 1.34 eV.", "The carrier is shared by two Lu, which close from 4.73 to 4.37 Å and hold 29% and 27% of its orbital. Farther out, one O at 3.60 Å moves most, by 0.37 Å.", "These energies already include pydefect's correction for the cell's small size, mostly for the ions' polarisation beyond it. It lowers the electron's energy by 0.43 eV and deepens its level by 0.90 eV, but those parts depend on the supercell, and only the totals belong to the crystal. The correction uses a high-frequency permittivity of 3.0 to 3.2 by axis, and a static permittivity of 7.8 to 9.3 by axis."]}, "run_times": {"this_property": ["Our DFT code, r²SCAN single point (11 atoms, 75 k-points): 6 s on 4 vCPUs (Intel Xeon 6975P-C).", "Our DFT code, r²SCAN DFPT Γ-point phonons, permittivity and Born charges with their ground state (11 atoms, 75 k-points, further k-points of its own for the field's response): 27 s on 16 vCPUs (AMD EPYC).", "pydefect, finite-size charge corrections, 3 runs: 2 to 4 s each on 4 vCPUs, summing to 9 s."]}}